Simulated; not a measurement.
{"formula": "Na3Ba2NpSe6", "space_group": "C2/m", "property": "refractive index and optical absorption", "method": {"name": "r²SCAN+rVV10 by independent particles, moved to HSE06's gap, without excitons, local fields, phonons or spin–orbit coupling", "program": "dft", "known_error": "We have no test on magnets, and in our tests on 54 other crystals with direct gaps over 1.2 eV, it missed the refractive index measured below the gap by 3% on average."}, "notes": ["In a magnet one shift for all transitions is crude, and those within an ion's own shell, which colour many such crystals, are missing. With Np, spin–orbit coupling could lower the edge by anything from almost nothing to about 1.2 eV, and no value from this spectrum is corrected for that. If p, d or f levels of Np form a band edge, spin–orbit coupling mixes them, which can brighten a weak or forbidden transition, though not one that parity forbids, and can shrink the spread between polarisations. r²SCAN+rVV10 misplaces the f levels of Np, so the transitions from or to them are unreliable.", "Spin–orbit coupling, which is left out, splits a partly filled f shell, and may change the gap and this spectrum markedly.", "The onsets share the error of HSE06's gap. We have no test on such magnets, and in our tests on four magnetic dioxides of actinides HSE06 missed the measured gap by 0.3 eV on average.", "The remaining notes are on the crystal's structure and ground state.", "A partly filled 5f shell has several states in r²SCAN, and a calculation can end in one that is up to 0.1 eV per atom above the lowest, with another gap and another ranking of the magnetic orders.", "The ground state's moments on neptunium are the spins alone, without the orbital moments that spin–orbit coupling brings. The real moments on neptunium, and their order, may be quite different, or they may vanish.", "r²SCAN puts the filled 5f levels of neptunium too high and the empty ones too low, so the real gap may be much wider than r²SCAN's.", "r²SCAN+rVV10 can choose the wrong magnetic order, or give one to a crystal that really has none."], "caution": "Some of these results are doubtful; see the notes after them.", "values": {"refractive_index_at_long_wavelengths": 2.53, "electronic_permittivity": 6.4, "refractive_index_at_589_nm": 2.44, "refractive_index_at_589_nm_by_polarisation": {"along a": 2.36, "along b": 2.46, "perpendicular to the ab plane": 2.5}, "birefringence_at_long_wavelengths": 0.109, "birefringence_at_589_nm": 0.138, "abbe_number": null, "onset_of_direct_absorption_at_1_per_μm_eV": 1.2, "onset_above_band_gap_eV": 0.2, "onset_of_direct_absorption_at_10_per_μm_eV": 1.69, "direct_absorption_at_589_nm_per_μm": 9.4, "efficiency_of_an_ideal_solar_cell_0.5_μm_thick_by_direct_absorption_percent": 26.1}, "structure": {"cell": {"a": 7.811, "b": 13.457, "c": 7.185, "beta": 111.31}, "sites": [["Na", "2a", 0, 0, 0], ["Na", "4g", 0, 0.3362, 0], ["Ba", "4h", 0, 0.1685, 0.5], ["Np", "2d", 0, 0.5, 0.5], ["Se", "4i", 0.2883, 0, 0.732], ["Se", "8j", 0.2303, 0.3543, 0.7495]], "relaxed_in": "r²SCAN+rVV10", "starting_structure": "a calculated one from the Alexandria database"}, "ground_state": {"method": "r²SCAN+rVV10", "program": "dft", "energy_above_hull_meV_per_atom": 61, "magnetic_order": "antiferromagnetic"}, "notes_on_the_results": {"notes": ["Every transition is moved up by 0.35 eV, which makes the least direct gap 1.15 eV, as in HSE06. The band gap in HSE06 is 1.00 eV, and without phonons nothing is absorbed between the two.", "The transition across r²SCAN+rVV10's least direct gap is forbidden or nearly so: its Kane energy 2|p|²/m is under 0.01 eV. No transition at that point up to 3.0 eV higher has a mean Kane energy of 1 eV.", "Some polarisation reaches 1 per μm at 1.18 eV, and at 1.26 eV all of them do, a spread of 0.08 eV. The first polarisation lies along b and the last at 9° from a, 90° apart.", "Up to 8 eV, the mean ε₂, smoothed by 0.1 eV, has peaks of 3.1 at 1.8 eV, 3.9 at 2.8 eV and 6.1 at 7.5 eV.", "Light of 589 nm lies above the direct gap, so the index there is the real part of a complex one, which we haven't tested and which can change fast with the wavelength. The mean index rises by 0.1771 from 656 to 486 nm, for an Abbe number of 8.1, which doesn't count, since the crystal absorbs at or near those wavelengths.", "Sunlight (AM1.5G) offers 48.0 mA/cm² above the band gap of 1.00 eV, of which a film 500 nm thick on a mirror, with no reflection at its front, absorbs 40.0 by direct transitions. With only the radiative loss of a perfect absorber with that gap, a film's efficiency would be 26.1%."]}, "run_times": {"this_property": ["HSE06 single point with band energies, 2 runs (24 atoms, 12 k-points, bands at 5 k-points, spin-polarised): 14 to 28 min each on 32 vCPUs (Intel Xeon).", "PBEsol+U single point, 2 runs (24 atoms, 4 k-points, spin-polarised): 25 to 96 s each on 4 vCPUs (Intel Xeon).", "PBEsol+U single point (24 atoms, 4 k-points, spin-polarised): 1.9 min on 16 vCPUs (Intel Xeon).", "PBEsol+U search for the lowest filling of the orbitals (24 atoms, 4 k-points, spin-polarised, light settings): 5.5 min on 4 vCPUs (Intel Xeon).", "r²SCAN+rVV10 single point with independent-particle optics, 2 runs (24 atoms, 80 k-points, spin-polarised): 3.7 min (1 k-point for the optics, 82 empty bands) and 78 min (168 empty bands, k·p interpolation between the k-points) on 16 vCPUs (Intel Xeon).", "Together these used 45 vCPU-hours."]}}